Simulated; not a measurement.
{"title": "On MgCl₂(10-14), one Mg atom takes 1 PEt₃", "sort": "ligand addition", "process": "A model of a step in thermal atomic layer etching. Materials and reagents are varied systematically, so this pair needn't be a known or workable etch.", "surface": "MgCl₂(10-14). The reacting atom is one of the top Mg atoms, chosen for its low coordination. It starts with 5 Cl as neighbours, of which no Cl is terminal.", "notation": "Each energy is that of its equation's right side less the left, so it's negative where energy is released. What isn't in square brackets is a gas. PEt₃ is triethylphosphine.", "series": [{"series": "On chlorides, heavier halides and chlorinated surfaces, a metal atom takes 1 PEt₃", "what_changes": "the surface", "here": "MgCl₂(10-14)"}, {"series": "On the (10-14) face of a dichloride of the CdCl₂ type, a metal atom takes 1 PEt₃", "what_changes": "the compound", "here": "MgCl₂"}, {"series": "On MgCl₂(10-14), one Mg atom takes 1 of a neutral base", "what_changes": "the ligand", "here": "PEt₃"}, {"series": "On MgCl₂(10-14), one Mg atom takes one PEt₃ after another", "what_changes": "their number", "here": 1}], "method": {"slab": "The slab was cut from the crystal, at r²SCAN+rVV10's lattice, as a stoichiometric and nonpolar one whose ending the learned potential PET-MAD chose. Both its sides were relaxed in r²SCAN+rVV10 before its lowest atoms were held. For this record DFT relaxed all but the 18 held atoms of the slab's 72 (Mg₂₄Cl₄₈), in a periodic cell of 13.03 by 13.03 Å at 113° (1.56 nm²) that is 27.5 Å high.", "dft": "Plane-wave PAW DFT in our DFT code, with a cutoff of 570 eV (around which the plane waves fade out), the Γ point alone, Gaussian smearing of 0.02 eV and a dipole correction. Each gas is one molecule in a box, at the same cutoff. Structures were converged on r²SCAN+rVV10's own forces, to 0.03 eV/Å unless a doubt says otherwise, by our optimiser, in which a learned potential only chooses the next point. Each energy is then a single point with a search for lower electronic states, magnetic ones included. The values in HSE06-D3(BJ), rev-vdW-DF2, RPBE and ωB97M-V are such single points on r²SCAN+rVV10's structures, and not those methods' own minima or saddles. RPBE has no dispersion term, so can put a state that dispersion binds, as it does a large adsorbed molecule, far too high.", "search": "Each changed surface was searched with the potential PET-MAD-S 1.6, learned from r²SCAN without spin, with D3(BJ) added, in 240 to 480 relaxations from random starts, short hot dynamics, ligands placed anew and hops of anions. Only forms in which every ligand is whole and bonded to the reacting atom, and no other metal atom has moved by over 1.6 Å, were counted. Those counts include a deeper search, from new starts and with more moves of anions, for the surface without its Mg atom and 2 Cl. The vacancy was also searched without the limit on moves, which gained 0.1 eV at most. Molecules' shapes and spins were searched with the learned potential OrbMol-v2. DFT relaxed the lowest one or few of each, and its own lowest is given. A lower form may exist.", "crystal": "The bulk crystal is MgCl₂ in the space group R-3m, relaxed in r²SCAN+rVV10, with a 7×7×7 mesh of k-points."}, "known_errors": ["This sort of step hasn't been checked against measurements on surfaces.", "A search with twice the effort and another seed led DFT to a form of one of the changed surfaces over 0.1 eV lower in 11 of 46 repeated cases (by up to 1.33 eV). Those repeats were made without any deeper search. On halides, slabs with 1.5 to 2.1 times the atoms changed 12 cases' energies by 0.076 eV on average (2.1% of their mean size), and by at most 0.22. VASP, on the same structures and where it found the same total moments, changed 26 cases' energies by 0.035 eV on average (1.3% of their mean size), and by at most 0.18. A finer k-mesh changed 24 cases' energies by 0.007 eV on average (0.2% of their mean size), and by at most 0.08.", "With two or more ligands on the atom, one search alone can miss a far lower form. ", "Molecules and crystals passed our check of the changes between like cases, against measured or tabulated enthalpies, which include the vibrations that these energies lack. r²SCAN+rVV10's mean errors, with their shares of the enthalpies' mean size, were 0.17 eV (5%) for 19 sublimations of halides, 0.10 eV (9%) for 13 gaseous dimers and adducts, 0.31 eV (33%) for 9 gas reactions that each exchange two to four F for Cl (half of it from InF₃ alone) and 0.33 eV (35%) for 4 reactions that form gaseous acetylacetonates. In the first two groups its values mostly lie above the enthalpies. On r²SCAN+rVV10's structures the four shares were 4, 8, 50 and 52% in HSE06-D3(BJ); 11, 10, 39 and 46% in rev-vdW-DF2; 43, 42, 41 and 53% in RPBE; 4, 5, 35 and 24% in ωB97M-V.", "Energies are electronic ones, extrapolated to no smearing, with no zero-point, thermal or entropy terms and no spin–orbit coupling. They hold for this slab and coverage, and the slab's size wasn't varied for this case.", "These are differences between minima. No barrier was calculated, nor any decomposition of the ligands, and each gas is the one written molecule, though some would condense or form larger ones."], "values": [{"quantity": "energy to take up the last ligand", "definition": "[the starting surface] + PEt₃ → [the surface with 1 PEt₃ on its Mg atom]", "eV": {"r²SCAN+rVV10": -1.29, "HSE06-D3(BJ)": -1.42, "rev-vdW-DF2": -1.18, "RPBE": -0.33, "ωB97M-V": -1.34}, "agreement": "The 4 methods with dispersion agree on the sign, and span 0.24 eV, or 19% of r²SCAN+rVV10's value. RPBE, without dispersion, has the same sign as r²SCAN+rVV10."}, {"quantity": "energy for the atom to leave with its ligands", "definition": "[the surface with 1 PEt₃ on its Mg atom] → [the surface without its Mg atom and 2 Cl] + MgCl₂(PEt₃)", "eV": {"r²SCAN+rVV10": 3.38, "HSE06-D3(BJ)": 3.55, "rev-vdW-DF2": 3.08, "RPBE": 1.37, "ωB97M-V": 3.52}, "agreement": "The 4 methods with dispersion agree on the sign, and span 0.47 eV, or 14% of r²SCAN+rVV10's value. RPBE, without dispersion, has the same sign as r²SCAN+rVV10."}, {"quantity": "energy for the atom to leave as its plain halide", "definition": "[the starting surface] → [the surface without its Mg atom and 2 Cl] + MgCl₂", "eV": {"r²SCAN+rVV10": 3.39, "HSE06-D3(BJ)": 3.48, "rev-vdW-DF2": 3.07, "RPBE": 1.98, "ωB97M-V": 3.39}, "agreement": "The 4 methods with dispersion agree on the sign, and span 0.41 eV, or 12% of r²SCAN+rVV10's value. RPBE, without dispersion, has the same sign as r²SCAN+rVV10."}, {"quantity": "energy of the whole removal from this site", "definition": "[the starting surface] + PEt₃ → [the surface without its Mg atom and 2 Cl] + MgCl₂(PEt₃)", "eV": {"r²SCAN+rVV10": 2.09, "HSE06-D3(BJ)": 2.13, "rev-vdW-DF2": 1.9, "RPBE": 1.04, "ωB97M-V": 2.18}, "agreement": "The 4 methods with dispersion agree on the sign, and span 0.28 eV, or 13% of r²SCAN+rVV10's value. RPBE, without dispersion, has the same sign as r²SCAN+rVV10."}, {"quantity": "energy of the whole removal from the bulk crystal", "definition": "[one Mg atom's share of the bulk crystal] + PEt₃ → MgCl₂(PEt₃)", "eV": {"r²SCAN+rVV10": 1.41, "HSE06-D3(BJ)": 1.43, "rev-vdW-DF2": 1.25, "RPBE": 0.58, "ωB97M-V": 1.49}, "agreement": "The 4 methods with dispersion agree on the sign, and span 0.24 eV, or 17% of r²SCAN+rVV10's value. RPBE, without dispersion, has the same sign as r²SCAN+rVV10."}], "states": {"about": "All of these are r²SCAN+rVV10's, unless a key names another method. An atom's number is its place in the cell, and a bonded neighbour is any atom within about 1.3 times the sum of the covalent radii. A slab's gap and edges are those of the whole thin slab at its k-points, surface states and underside included, so they aren't the material's own. Where a molecule has no bound empty level, its LUMO is a state of its box. The dipole is the whole cell's, and is positive where its positive end is on top. Numbers differ from state to state. Positions are those of the reacting atom, its ligands and their bonded neighbours, or of the atoms around a vacancy, with the vacuum along +z.", "each": [{"state": "the starting surface", "formula": "Mg₂₄Cl₄₈", "bonded_neighbours_Å": {"Mg24": "Cl66 2.39, Cl61 2.39, Cl48 2.44, Cl58 2.56, Cl59 2.56"}, "bonds_that_tie_it_to_the_surface_Å": {"Mg24": [2.39, 2.39, 2.44, 2.56, 2.56]}, "bader_charges_e": {"Mg24": 1.74}, "gap_eV": {"r²SCAN+rVV10": 6.11, "HSE06-D3(BJ)": 6.69}, "band_edges_from_the_vacuum_eV": {"r²SCAN+rVV10": {"highest_filled": -7.84, "lowest_empty": -1.73}, "HSE06-D3(BJ)": {"highest_filled": -8.43, "lowest_empty": -1.74}}, "dipole_e_Å": 0.01, "positions_Å": "Mg24 9.83 1.74 13.87; Cl48 9.98 1.96 11.45; Cl58 9.31 4.24 13.98; Cl59 12.34 2.24 13.98; Cl61 10.53 -0.49 14.39; Cl66 7.51 1.51 14.39"}, {"state": "the surface with 1 PEt₃ on its Mg atom", "formula": "Mg₂₄PC₆H₁₅Cl₄₈", "other_starts_relaxed_by_dft_lie_higher_by_eV": [0.08, 0.13], "bonded_neighbours_Å": {"Mg24": "Cl66 2.44, Cl61 2.44, Cl48 2.56, Cl58 2.63, Cl59 2.63, P73 2.63"}, "bonds_that_tie_it_to_the_surface_Å": {"Mg24": [2.44, 2.44, 2.56, 2.63, 2.63]}, "ligands'_bonds_to_metal_atoms_Å": ["PEt₃: P73–Mg24 2.63"], "rise_from_its_starting_place_Å": 0.29, "bader_charges_e": {"Mg24": 1.72, "P73": 1.47, "sum over the ligands": 0.04}, "gap_eV": {"r²SCAN+rVV10": 5.07, "HSE06-D3(BJ)": 5.59}, "band_edges_from_the_vacuum_eV": {"r²SCAN+rVV10": {"highest_filled": -6.05, "lowest_empty": -0.97}, "HSE06-D3(BJ)": {"highest_filled": -6.57, "lowest_empty": -0.98}}, "dipole_e_Å": 0.69, "positions_Å": "Mg24 9.87 1.79 14.16; Cl48 9.98 1.98 11.61; Cl58 9.23 4.34 13.99; Cl59 12.46 2.20 13.97; Cl61 10.55 -0.56 14.26; Cl66 7.44 1.51 14.31; P73 10.20 2.09 16.75; C74 8.80 1.45 17.75; C75 8.56 -0.05 17.55; C76 11.67 1.19 17.40; C77 11.88 1.24 18.91; C78 10.39 3.80 17.39; C79 11.63 4.51 16.88; H80 7.92 2.01 17.42; H81 8.96 1.69 18.80; H82 7.69 -0.37 18.12; H83 8.39 -0.28 16.50; H84 9.42 -0.64 17.89; H85 11.56 0.16 17.06; H86 12.53 1.61 16.88; H87 11.04 0.79 19.45; H88 12.77 0.68 19.19; H89 12.00 2.26 19.27; H90 10.37 3.78 18.49; H91 9.49 4.34 17.08; H92 12.55 4.01 17.20; H93 11.67 5.53 17.26; H94 11.65 4.56 15.79"}, {"state": "PEt₃", "formula": "PC₆H₁₅", "other_starts_relaxed_by_dft_lie_higher_by_eV": [0.1], "bader_charges_e": {"P1": 1.51}}, {"state": "the surface without its Mg atom and 2 Cl", "formula": "Mg₂₃Cl₄₆", "bonded_neighbours_Å": {"Cl46": "Mg20 2.39, Mg17 2.39", "Cl63": "Mg23 2.30, Mg17 2.50", "Cl57": "Mg15 2.29, Mg20 2.50", "Mg17": "Cl46 2.39, Cl63 2.50, Cl49 2.51, Cl56 2.58, Cl44 2.59, Cl32 2.61", "Mg23": "Cl63 2.30, Cl62 2.34, Cl56 2.39, Cl54 2.40", "Mg15": "Cl57 2.29, Cl59 2.34, Cl47 2.39, Cl58 2.40", "Cl56": "Mg23 2.39, Mg14 2.50, Mg17 2.58", "Mg14": "Cl44 2.46, Cl31 2.47, Cl40 2.47, Cl56 2.50, Cl41 2.53, Cl54 2.54"}, "gap_eV": {"r²SCAN+rVV10": 5.61, "HSE06-D3(BJ)": 6.21}, "dipole_e_Å": 0.23, "positions_Å": "Mg14 6.40 6.47 11.41; Mg15 13.34 -0.01 13.90; Mg17 9.42 4.27 11.63; Mg23 6.79 4.21 13.86; Cl46 9.98 1.95 11.47; Cl56 6.86 4.01 11.48; Cl57 12.39 2.07 14.11; Cl63 9.07 4.16 14.10"}, {"state": "MgCl₂(PEt₃)", "formula": "MgPC₆H₁₅Cl₂", "other_starts_relaxed_by_dft_lie_higher_by_eV": [0.1], "bonded_neighbours_Å": {"Mg1": "Cl3 2.22, Cl2 2.22, P4 2.58"}, "bader_charges_e": {"Mg1": 1.68, "Cl2": -0.87, "Cl3": -0.87, "P4": 1.45}, "homo_lumo_gap_eV": {"r²SCAN+rVV10": 5.56, "HSE06-D3(BJ)": 6.22}, "positions_Å": "Mg1 7.24 10.93 9.38; Cl2 6.31 11.63 7.49; Cl3 7.03 10.86 11.59; P4 9.40 9.77 8.57; C5 10.76 9.58 9.79; C6 10.36 8.68 10.96; C7 9.10 8.08 7.91; C8 10.32 7.33 7.39; C9 10.15 10.68 7.17; C10 10.35 12.16 7.49; H11 10.99 10.58 10.15; H12 11.65 9.20 9.28; H13 11.16 8.65 11.70; H14 9.46 9.05 11.45; H15 10.18 7.65 10.63; H16 8.61 7.52 8.71; H17 8.35 8.21 7.12; H18 10.80 7.87 6.57; H19 10.03 6.35 7.02; H20 11.06 7.18 8.17; H21 11.09 10.21 6.89; H22 9.46 10.58 6.33; H23 9.40 12.65 7.70; H24 11.01 12.31 8.34; H25 10.80 12.68 6.64"}, {"state": "MgCl₂", "formula": "MgCl₂", "bonded_neighbours_Å": {"Mg1": "Cl3 2.17, Cl2 2.17"}, "bader_charges_e": {"Mg1": 1.7, "Cl3": -0.85}}]}, "run_times": ["r²SCAN+rVV10 relaxation in our DFT code, with the learned potential PET-MAD choosing the steps, 6 runs (69 to 94 atoms): 32 to 171 s each on 16 vCPUs (AMD EPYC, Intel Xeon).", "r²SCAN+rVV10 single point in our DFT code, with a search for lower electronic states, 6 runs (69 to 94 atoms): 41 to 194 s each on 16 vCPUs (AMD EPYC, Intel Xeon).", "search for low forms with the learned potential PET-MAD and D3(BJ), 5 runs (69 to 94 atoms): 631 to 1,492 s each on 16 vCPUs (AMD EPYC, Intel Xeon).", "search for low forms with the learned potential PET-MAD and D3(BJ) (72 atoms): 711 s on 32 vCPUs (AMD EPYC).", "rev-vdW-DF2 single point in our DFT code, with a search for lower electronic states, 4 runs (69 to 94 atoms): 30 to 69 s each on 16 vCPUs (AMD EPYC, Intel Xeon).", "RPBE single point in our DFT code, with a search for lower electronic states, 4 runs (69 to 94 atoms): 20 to 63 s each on 16 vCPUs (AMD EPYC, Intel Xeon).", "HSE06-D3(BJ) single point in our DFT code, with a search for lower electronic states, 3 runs (69 to 72 atoms): 12 to 16 s each on one H200.", "ωB97M-V single point in our DFT code, with a search for lower electronic states, 3 runs (69 to 72 atoms): 26 to 29 s each on one H200.", "HSE06-D3(BJ) single point in our DFT code, with a search for lower electronic states (94 atoms): 366 s on 16 vCPUs (AMD EPYC).", "ωB97M-V single point in our DFT code, with a search for lower electronic states (94 atoms): 1,232 s on 16 vCPUs (Intel Xeon).", "search for a molecule's low forms with the learned potential OrbMol-v2, 3 runs (3 to 25 atoms): 8 to 151 s each on 8 vCPUs (AMD EPYC, Intel Xeon).", "r²SCAN+rVV10 relaxation of a molecule in our DFT code, with the learned potential OrbMol-v2 choosing the steps, 5 runs (3 to 25 atoms): 14 to 163 s each on 16 vCPUs (AMD EPYC, Intel Xeon).", "r²SCAN+rVV10 single point of a molecule in our DFT code, with a search for lower electronic states, 3 runs (3 to 22 atoms): 36 to 63 s each on 8 vCPUs (AMD EPYC).", "rev-vdW-DF2 single point of a molecule in our DFT code, with a search for lower electronic states, 2 runs (3 to 22 atoms): 24 to 40 s each on 8 vCPUs (AMD EPYC).", "RPBE single point of a molecule in our DFT code, with a search for lower electronic states, 2 runs (3 to 22 atoms): 12 to 18 s each on 8 vCPUs (AMD EPYC).", "HSE06-D3(BJ) single point of a molecule in our DFT code, with a search for lower electronic states (22 atoms): 15 s on one H200.", "ωB97M-V single point of a molecule in our DFT code, with a search for lower electronic states (22 atoms): 21 s on one H200.", "r²SCAN+rVV10 single point of a molecule in our DFT code, with a search for lower electronic states, 2 runs (25 atoms): 43 to 75 s each on 16 vCPUs (AMD EPYC, Intel Xeon).", "rev-vdW-DF2 single point of a molecule in our DFT code, with a search for lower electronic states (25 atoms): 98 s on 16 vCPUs (Intel Xeon).", "RPBE single point of a molecule in our DFT code, with a search for lower electronic states (25 atoms): 49 s on 16 vCPUs (Intel Xeon).", "HSE06-D3(BJ) single point of a molecule in our DFT code, with a search for lower electronic states (25 atoms): 190 s on 16 vCPUs (Intel Xeon).", "ωB97M-V single point of a molecule in our DFT code, with a search for lower electronic states (25 atoms): 444 s on 16 vCPUs (Intel Xeon).", "HSE06-D3(BJ) single point of a molecule in our DFT code, with a search for lower electronic states (3 atoms): 25 s on 8 vCPUs (AMD EPYC).", "ωB97M-V single point of a molecule in our DFT code, with a search for lower electronic states (3 atoms): 52 s on 8 vCPUs (AMD EPYC).", "r²SCAN+rVV10 single point of the bulk crystal in our DFT code, with a search for lower electronic states (3 atoms): 4 s on 16 vCPUs (AMD EPYC).", "rev-vdW-DF2 single point of the bulk crystal in our DFT code, with a search for lower electronic states (3 atoms): 4 s on 16 vCPUs (AMD EPYC).", "RPBE single point of the bulk crystal in our DFT code, with a search for lower electronic states (3 atoms): 4 s on 16 vCPUs (AMD EPYC).", "HSE06-D3(BJ) single point of the bulk crystal in our DFT code, with a search for lower electronic states (3 atoms): 69 s on 16 vCPUs (AMD EPYC).", "ωB97M-V single point of the bulk crystal in our DFT code, with a search for lower electronic states (3 atoms): 16 s on one H200."]}